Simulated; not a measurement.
{"material": "amorphous Sc₂O₃", "defect": "interstitial F", "method": "These results are calculated by density functional theory, in the hybrid HSE06 unless a key names another functional. The film is modelled by 6 periodic cells, with no surface, which were chosen from 11 for a low energy and a wide gap. First the learned potential PET-MAD-S 1.6 quenched them from the melt at about 300 K/ps, with springs to keep hot anions from pairing. r²SCAN then aged each by keeping whichever of over 100 local disturbances lowered it, and r²SCAN+rVV10 relaxed it to zero stress. Plain r²SCAN then relaxed its atoms once more. Each site is a random hollow of a cell. The film only relaxes about the defect, and isn't melted or annealed with it, so an impurity that was there during growth may be bonded otherwise. The search can move the defect by a bond or more, and to another place at each charge. Our plane-wave PAW DFT code relaxed each charge at fixed volume and spin, first in r²SCAN (500 eV) from distorted starts and from the neighbouring charges' structures, and then in HSE06 (450 eV) from the best of those, at Γ. Spin–orbit coupling and zero-point motion are left out. Charged cells have Kumagai and Oba's correction, and vertical levels that of Gake et al., both in our own code, with the film's dielectric constants from perturbation theory in r²SCAN, at Γ in one to three of its cells.", "known_error": "In our tests, mostly on vacancies, H and main-group guests in oxides and nitrides, a site's thermodynamic level in HSE06 moved by 0.05 eV in VASP at the same structures (root mean square), by 0.2 in a cell four times as large, and by 0.2 with 60% more starts, which moved a mean of six sites by 0.1. Most hardly moved, and a few by 1 eV or more. Those starts moved HSE06's vertical levels by 0.4 eV, and formation energies in both HSE06 and r²SCAN by 0.2, apart from two sites in Si₃N₄. Where we compared them, HSE06's gaps of such cells lay from about 1.5 eV under measured ones (SiO₂ and AlN) to about 1 over (Nb₂O₅), so whether a level near an edge is in a real film's gap isn't settled.", "check_against_measurements": "In HSE06, eleven vertical levels in amorphous oxides were 0.9 eV from measured absorption, photoemission and detrapping energies (root mean square), which misses our bar of 0.6, though an absorption also has the attraction that these leave out. The error in a change was 1.2 eV, against 2.1 for predicting none. HSE06's thermodynamic levels in two silicate glasses failed against redox potentials in melts: under 80% of pairs were in order, and changes were worse than predicting none. A melt compensates each charge and these cells don't, and the errors follow the defect's charge, by about 1 eV for each unit.", "definitions": "A level is the Fermi level at which two relaxed charges are equal in energy, whatever barrier lies between them. A vertical level keeps the atoms of its first charge, and has no attraction between electron and hole. Each method's edges are its own highest filled and lowest empty levels of the same cell with nothing added. They can be tail states, and they and the film's own traps can lie on the miscoordinated atoms that a fast quench leaves. U is the level at which a charge gains an electron less that at which it loses one. It is given only at sites where every carrier is on or beside the defect, so its mean needn't be the difference of the mean levels. A carrier counts as spread if under about half of it lies in a sphere of 15 atoms' volume. So small a cell can't hold a shallow, hydrogen-like state. A state with no unpaired electron is spin-restricted. Each method has its own state of each charge, which is the lowest that it found, except that one with a spread carrier has to be 0.7 eV lower to count, and one with a carrier trapped elsewhere 0.5 eV. Charges that weren't tried can be lower, as the film itself can trap further carriers. A bond is any contact within 0.45 Å of the covalent radii's sum that no third atom bridges at over 80°. Formation energies have the Fermi level at the method's own valence edge, and exchange atoms with F₂ molecules. They leave out what the glass itself gained, where undoing the defect shows a gain. An atom's spin or share is that in its Voronoi cell.", "charges_tried": ["0", "−1"], "site": "3 of 6", "place_angstrom": [1.58, 1.87, 4.09], "the_host_cells_atoms_by_number_of_bonds_in_r2scan": {"O": {"3": 7, "4": 50, "5": 6}, "Sc": {"5": 7, "6": 29, "7": 6}}, "structure_before_relaxing_made_from_the_r2scan_host": {"lattice_angstrom": [[10.972, 0.239, -0.041], [0.236, 10.695, 0.01], [-0.048, 0.009, 10.808]], "positions_angstrom": {"O1": [4.18, 3.76, 8.28], "O2": [5.96, 6.38, 5.42], "O3": [0.23, 6.99, 4.33], "O4": [0.62, 2.57, 6.99], "O5": [9.85, 4.39, 8.11], "O6": [0.27, 7.98, 7.55], "O7": [0.22, 4.17, 4.36], "O8": [7.71, 6.17, 3.17], "O9": [1.71, 3.65, 9.35], "O10": [9.76, 1.34, 1.84], "O11": [8.09, -0.69, 7.94], "O12": [7.61, 0.47, 4.57], "O13": [7.88, 9.4, 2.67], "O14": [1.5, 1.31, 2.19], "O15": [1.94, 10.64, 6.9], "O16": [4.22, 0.92, 4.02], "O17": [9.3, 4.05, 2.15], "O18": [-0.25, 9.26, 2.39], "O19": [7.07, 4.14, 0.46], "O20": [6.58, 1.28, 6.84], "O21": [6.93, 5.18, 7.94], "O22": [2.82, 6.62, 3.83], "O23": [0.93, 1.33, 10.35], "O24": [1.37, 5.54, 7.01], "O25": [4.03, 7.01, 0.28], "O26": [11.72, 9.63, -0.66], "O27": [4.0, 6.42, 8.24], "O28": [6.54, 8.11, 7.61], "O29": [1.69, 6.77, 1.56], "O30": [8.19, 8.28, 5.46], "O31": [10.54, 9.99, 5.22], "O32": [5.22, 7.27, 2.76], "O33": [5.82, 3.65, 5.78], "O34": [2.28, 9.43, 1.46], "O35": [6.67, 1.41, 1.3], "O36": [9.64, 6.09, 6.08], "O37": [5.17, 10.01, 1.73], "O38": [3.79, 4.3, 0.58], "O39": [10.69, 11.37, 8.3], "O40": [10.3, 1.82, 4.45], "O41": [3.21, 4.38, 5.56], "O42": [4.7, 4.45, 3.07], "O43": [3.5, 8.24, 6.4], "O44": [3.96, 1.74, 12.04], "O45": [5.71, 9.26, 9.97], "O46": [1.3, 6.37, 9.72], "O47": [8.92, 2.56, 9.82], "O48": [8.96, 7.36, 8.43], "O49": [3.56, 0.89, 9.41], "O50": [3.49, 1.9, 6.35], "O51": [9.5, 5.49, 10.38], "O52": [1.06, 3.85, 1.47], "O53": [8.34, 4.19, 4.85], "O54": [7.43, 7.45, 0.47], "O55": [6.28, 1.52, 9.4], "O56": [2.64, -1.31, 4.02], "O57": [9.92, 6.72, 1.88], "O58": [9.0, 9.52, 10.46], "O59": [2.86, 8.79, 9.02], "O60": [5.72, 9.3, 4.69], "O61": [5.0, 10.31, 7.2], "O62": [8.97, 2.26, 6.78], "O63": [6.28, 2.6, 3.51], "Sc64": [11.25, 5.75, 11.49], "Sc65": [3.24, 5.11, 9.64], "Sc66": [3.38, 10.79, 2.51], "Sc67": [5.12, 5.11, 7.04], "Sc68": [10.87, 2.71, 8.92], "Sc69": [2.15, 8.03, 10.79], "Sc70": [1.43, 8.18, 3.07], "Sc71": [5.54, 8.17, 0.94], "Sc72": [7.47, 2.34, 5.36], "Sc73": [6.38, 11.13, 3.12], "Sc74": [3.35, -0.17, 5.74], "Sc75": [2.03, 10.66, 8.92], "Sc76": [9.13, 8.59, 1.39], "Sc77": [4.24, 7.82, 4.6], "Sc78": [8.17, 4.42, 9.31], "Sc79": [-0.04, 2.64, 2.84], "Sc80": [10.2, 9.48, 8.8], "Sc81": [10.64, 6.22, 8.31], "Sc82": [-0.76, 7.9, 5.8], "Sc83": [5.21, 0.51, -0.06], "Sc84": [6.48, 4.84, 4.14], "Sc85": [7.56, 8.52, 9.39], "Sc86": [4.33, 2.88, 4.68], "Sc87": [2.22, 7.37, 7.64], "Sc88": [1.61, 5.48, 4.97], "Sc89": [9.98, 3.91, 6.11], "Sc90": [9.64, 5.66, 3.78], "Sc91": [8.02, 1.26, 8.33], "Sc92": [7.74, 6.69, 6.81], "Sc93": [9.41, 0.14, 3.63], "Sc94": [11.11, 11.64, 6.27], "Sc95": [8.35, 2.48, 0.98], "Sc96": [6.69, -0.76, 6.32], "Sc97": [8.23, 5.66, 1.2], "Sc98": [5.38, 3.2, 1.54], "Sc99": [2.4, 3.46, 7.21], "Sc100": [3.68, 5.93, 2.04], "Sc101": [4.72, 8.59, 8.21], "Sc102": [2.25, 2.61, 11.27], "Sc103": [7.01, 8.0, 3.85], "Sc104": [4.85, 1.64, 7.94], "Sc105": [0.61, 10.67, 1.03], "F106": [1.58, 1.87, 4.09]}}, "gap_in_hse06_ev": 5.31, "gap_in_r2scan_ev": 3.99, "levels": [{"charges": "0/−1", "above_valence_edge_in_hse06_ev": 0.84, "below_conduction_edge_in_hse06_ev": 4.47, "above_valence_edge_in_r2scan_ev": 0.15, "notes_on_hse06": ["Here the spin changes on the atoms beside the F, and hardly on the F itself."]}], "vertical_levels": [{"from_charge": "0", "to_charge": "−1", "above_valence_edge_in_hse06_ev": 2.68, "below_conduction_edge_in_hse06_ev": 2.63}], "states_in_hse06": [{"charge": "0", "unpaired_electrons": 1, "carriers": "on or beside the defect", "lowest_of_the_charges_tried_at_fermi_levels": "below 0.84 eV", "formation_energy_in_hse06_ev": -1.89, "formation_energy_in_r2scan_ev": -2.26, "bonds_of_the_added_F": "Sc at 2.07, Sc at 2.16 Å", "atoms_with_most_spin": [{"atom": "O41", "spin": 0.58, "from_the_added_atom_angstrom": 2.6, "bonds": "Sc at 2.10, Sc at 2.11, Sc at 2.19, Sc at 2.60 Å"}, {"atom": "O24", "spin": 0.38, "from_the_added_atom_angstrom": 3.7, "bonds": "Sc at 2.10, Sc at 2.16, Sc at 2.28, Sc at 2.47 Å"}], "other_minima": [{"uncorrected_energy_over_this_in_hse06_ev": -0.43, "unpaired_electrons": 1, "carriers": "some trapped elsewhere in the film"}], "unpaired_electrons_tried_in_either_method": [1], "starts": {"HSE06": 2, "r²SCAN": 20}, "largest_force_ev_per_angstrom": 0.035, "relaxed_positions_of_atoms_that_moved_over_0.15_angstrom": {"O7": [0.05, 4.15, 4.4], "O24": [1.46, 5.46, 6.85], "O36": [9.65, 6.1, 6.24], "O41": [3.3, 4.79, 5.97], "O42": [4.85, 4.53, 3.0], "O52": [0.94, 3.79, 1.35], "Sc88": [1.65, 5.31, 4.76], "F106": [2.47, 3.55, 3.83]}}, {"charge": "−1", "unpaired_electrons": 0, "lowest_of_the_charges_tried_at_fermi_levels": "above 0.84 eV", "formation_energy_in_hse06_ev": -1.05, "formation_energy_in_r2scan_ev": -2.11, "correction_included_in_hse06_ev": 0.02, "bonds_of_the_added_F": "Sc at 2.10, Sc at 2.23, Sc at 2.71 Å", "unpaired_electrons_tried_in_either_method": [0], "starts": {"HSE06": 1, "r²SCAN": 11}, "largest_force_ev_per_angstrom": 0.012, "relaxed_positions_of_atoms_that_moved_over_0.15_angstrom": {"O41": [3.39, 4.58, 5.82], "O42": [4.89, 4.58, 2.98], "O52": [0.92, 3.79, 1.31], "Sc88": [1.72, 5.3, 4.86], "F106": [2.45, 3.54, 3.69]}}]}